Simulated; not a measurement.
{"formula": "Rb2AuInI6", "space_group": "P1", "property": "Mössbauer parameters", "of": {"nucleus": "197Au"}, "method": {"name": "r²SCAN+rVV10", "program": "dft", "known_error": "Those of linear gold(I) were 11 to 38% too small, and those of square-planar gold(III) up to 1.9 mm/s off, most of all where the measured one is near zero."}, "notes": ["Spin–orbit coupling is left out, which can move the gradients at and beside Au, In and I. In our tests it moved some heavy elements' by next to nothing, and Bi's in Bi₂Se₃ by over half.", "The remaining notes are on the crystal's structure and ground state.", "In our tests on compounds of Rh, Ir, Pd, Pt or Au with oxygen or a halogen, the gap in r²SCAN+rVV10 was typically 30 to 50% narrower than HSE06's, which may itself be too wide.", "With spin–orbit coupling a gap in r²SCAN+rVV10 is usually too narrow, so it needn't be nearer the real one than the gap without."], "caution": "The crystal's structure or ground state is in some doubt; see the notes after the results.", "structure": {"cell": {"a": 7.749, "b": 8.599, "c": 8.255, "alpha": 62.17, "beta": 80.85, "gamma": 64.09}, "sites": [["Rb", "1a", 0, 0, 0], ["Rb", "1a", 0.3716, 0.1645, 0.371], ["Au", "1a", 0.4549, 0.4217, 0.8723], ["In", "1a", 0.7759, 0.4347, 0.3397], ["I", "1a", 0.42, 0.7578, 0.8002], ["I", "1a", 0.3903, 0.5937, 0.3701], ["I", "1a", 0.4962, 0.079, 0.9607], ["I", "1a", 0.8853, 1.0443, 0.4481], ["I", "1a", 0.9495, 0.4522, 0.5923], ["I", "1a", 0.9664, 0.5516, 0.0288]], "relaxed_in": "r²SCAN+rVV10", "starting_structure": "a calculated one from the Alexandria database"}, "values": {"sites": {"Au": {"isomer_shift_mm_per_s": null, "quadrupole_splitting_mm_per_s": -4.39, "Vzz_1e21_V_per_m2": -41.3, "asymmetry": 0.04, "Vzz_axis": "towards a neighbouring I"}}}, "ground_state": {"method": "r²SCAN+rVV10", "program": "dft", "energy_above_hull_meV_per_atom": 47, "magnetic_order": "none"}, "notes_on_the_results": {"notes": ["The parameters are for atoms at rest. Velocities are for the γ ray of 77.3 keV. The splitting has the sign of eQVzz, for the ground level's tabulated quadrupole moment Q of +547 mb (Stone, IAEA, INDC(NDS)-0833, 2021).", "At Au the isomer shift comes out as +1.34 mm/s.", "By Löwdin's projections in the DFT code, Au's d orbitals hold 9.79 electrons, and dxy + dx²−y² − (dxz + dyz)/2 − dz² is +0.18, with z along the axis of Vzz. These counts move charge from anions to cations, so they compare only between sites with like neighbours, and to about 0.03 electron. A positive imbalance makes Vzz more positive, but uneven p orbitals, which aren't counted, often outweigh it.", "The isomer shift is against a source in Pt, from the density at the nucleus by a straight line that is fitted to the measured shifts of 12 sites. It misses those by nearly a fifth of their range, so the shift isn't given as a value.", "The remaining notes are on the crystal's structure and ground state.", "The crystal's relaxation moved far from the starting structure."]}, "run_times": {"this_property": ["r²SCAN+rVV10 single point with electric field gradients (10 atoms, 100 k-points): 1.9 min on 4 vCPUs (Intel Xeon).", "r²SCAN+rVV10 single point (10 atoms, 100 k-points): 33 s on 16 vCPUs (Intel Xeon).", "Together these used 16 vCPU-minutes."]}}